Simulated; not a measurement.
{"formula": "Ca4Sb2Te", "space_group": "I-42d", "property": "refractive index and optical absorption", "method": {"name": "r²SCAN+rVV10 by independent particles, moved to HSE06's gap, without excitons, local fields, phonons or spin–orbit coupling", "program": "dft", "known_error": "In our tests on 54 crystals with direct gaps over 1.2 eV, it missed the refractive index measured below the gap by 3% on average, while Abbe numbers were about a quarter too high, and absorption near the edge was often only half the measured."}, "notes": ["If p, d or f levels of Sb and Te form a band edge, spin–orbit coupling mixes them, which can brighten a weak or forbidden transition, though not one that parity forbids.", "The onsets share the error of HSE06's gap. In our tests on 150 semiconductors to which it gave 1 to 4 eV, HSE06 missed the measured gap by 0.3 eV on average, and was up to about 1 eV too narrow in ionic ones.", "The remaining notes are on the crystal's structure and ground state.", "The gap in r²SCAN+rVV10 is typically 20 to 30% too narrow, by our tests.", "With spin–orbit coupling a gap in r²SCAN+rVV10 is usually too narrow, so it needn't be nearer the real one than the gap without."], "caution": "Some of these results are doubtful; see the notes after them.", "structure": {"cell": {"a": 9.439, "c": 9.434}, "sites": [["Ca", "16e", 0.0753, 0.1745, 0.3075], ["Sb", "8d", 0.3686, 0.25, 0.125], ["Te", "4a", 0, 0, 0]], "relaxed_in": "r²SCAN+rVV10", "starting_structure": "a calculated one from the Alexandria database"}, "values": {"refractive_index_at_long_wavelengths": 2.93, "electronic_permittivity": 8.57, "refractive_index_at_589_nm": 3.66, "refractive_index_at_589_nm_by_polarisation": {"across c": 3.63, "along c": 3.7}, "birefringence_at_long_wavelengths": 0.027, "birefringence_at_589_nm": 0.069, "abbe_number": null, "onset_of_direct_absorption_at_1_per_μm_eV": 2.16, "onset_above_band_gap_eV": 0.29, "onset_of_direct_absorption_at_10_per_μm_eV": 2.4, "direct_absorption_at_589_nm_per_μm": 0.2, "efficiency_of_an_ideal_solar_cell_0.5_μm_thick_by_direct_absorption_percent": 16.5}, "ground_state": {"method": "r²SCAN+rVV10", "program": "dft", "energy_above_hull_meV_per_atom": 0, "magnetic_order": "none"}, "notes_on_the_results": {"notes": ["Every transition is moved up by 0.37 eV, which makes the least direct gap 2.08 eV, as in HSE06. The band gap in HSE06 is 1.87 eV, and without phonons nothing is absorbed between the two.", "The transition across r²SCAN+rVV10's least direct gap, at Γ, is weak: its Kane energy 2|p|²/m is 0.42 eV, as a mean over polarisations (0.64 across c and 0.00 along c). That is summed over the 2 transitions within about 0.03 eV of the lowest. The first transition at that point whose mean Kane energy is 1 eV or more lies 0.07 eV higher.", "The polarisations' onsets lie close together: their spread, from where one reaches 1 per μm to where all do, is 0.07 eV.", "Up to 9 eV, the mean ε₂, smoothed, has peaks of 13 at 3.1 eV and 11 at 5.1 eV.", "Light of 589 nm lies above the direct gap, so the index there is the real part of a complex one, which we haven't tested and which can change fast with the wavelength. The mean index rises by 0.8797 from 656 to 486 nm, for an Abbe number of 3.0, which doesn't count, since the crystal absorbs at or near those wavelengths.", "Sunlight (AM1.5G) offers 17.7 mA/cm² above the band gap of 1.87 eV, of which a film 500 nm thick on a mirror, with no reflection at its front, absorbs 11.5 by direct transitions. With only the radiative loss of a perfect absorber with that gap, a film's efficiency would be 16.5%.", "Spin–orbit coupling, which is left out, narrows the least direct gap by 0.21 eV, and may move the onsets by as much. The absorption at 589 nm could then be much stronger."]}, "run_times": {"this_property": ["HSE06 single point with band energies (14 atoms, 3×3×3 k-mesh, bands at 5 k-points): 42 s on 16 vCPUs (AMD EPYC).", "r²SCAN+rVV10 single point with independent-particle optics, 2 runs (14 atoms, 45 k-points): 39 s (1 k-point for the optics, 67 empty bands) and 7.1 min (114 empty bands) on 4 vCPUs (AMD EPYC).", "Together these used 42 vCPU-minutes."]}}